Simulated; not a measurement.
{"formula": "Ba6Au3Bi", "space_group": "P2_1/m", "property": "Mössbauer parameters", "of": {"nucleus": "197Au"}, "method": {"name": "r²SCAN", "program": "dft", "known_error": "Those of linear gold(I) were 11 to 38% too small, and those of square-planar gold(III) up to 1.9 mm/s off, most of all where the measured one is near zero."}, "notes": ["Spin–orbit coupling is left out, which can move the gradients at and beside Au and Bi. In our tests it moved some heavy elements' by next to nothing, and Bi's in Bi₂Se₃ by over half.", "Where the asymmetry is near 1, the signs and Vzz's axis say little.", "The line was fitted to shifts from −1.47 to +2.45 mm/s, so one outside that range may be further off."], "values": {"sites": {"Au1": {"isomer_shift_mm_per_s": null, "quadrupole_splitting_mm_per_s": 0.31, "Vzz_1e21_V_per_m2": 2.9, "asymmetry": 0.21, "Vzz_axis": "at 50° to its shortest bond (to Ba)"}, "Au2": {"isomer_shift_mm_per_s": null, "quadrupole_splitting_mm_per_s": 0.59, "Vzz_1e21_V_per_m2": 5.32, "asymmetry": 0.52, "Vzz_axis": "at 29° to its shortest bond (to Ba)"}, "Au3": {"isomer_shift_mm_per_s": null, "quadrupole_splitting_mm_per_s": -0.95, "Vzz_1e21_V_per_m2": -8.09, "asymmetry": 0.84, "Vzz_axis": "towards a neighbouring Ba"}}}, "structure": {"cell": {"a": 13.397, "b": 4.87, "c": 13.861, "beta": 107.91}, "sites": [["Ba", "2e", 0.0249, 0.25, 0.3898], ["Ba", "2e", 0.1052, 0.25, 0.9402], ["Ba", "2e", 0.3775, 0.25, 0.5404], ["Ba", "2e", 0.579, 0.25, 0.9035], ["Ba", "2e", 0.6989, 0.25, 0.2414], ["Ba", "2e", 0.7698, 0.25, 0.7304], ["Au", "2e", 0.0598, 0.25, 0.1658], ["Au", "2e", 0.3449, 0.25, 0.9231], ["Au", "2e", 0.8171, 0.25, 0.4977], ["Bi", "2e", 0.4484, 0.25, 0.306]], "relaxed_in": "r²SCAN", "starting_structure": "a calculated one from the Alexandria database"}, "ground_state": {"method": "r²SCAN", "program": "dft", "energy_above_hull_meV_per_atom": 41, "magnetic_order": "none"}, "notes_on_the_results": {"notes": ["The parameters are for atoms at rest. Velocities are for the γ ray of 77.3 keV. The splitting has the sign of eQVzz, for the ground level's tabulated quadrupole moment Q of +547 mb (Stone, IAEA, INDC(NDS)-0833, 2021). A site's number counts its element's sites in the structure's order.", "At Au1 the isomer shift comes out as +8.49 mm/s.", "At Au2 the isomer shift comes out as +8.58 mm/s.", "At Au3 the isomer shift comes out as +7.70 mm/s.", "By Löwdin's projections in the DFT code, Au1's d orbitals hold 9.72 electrons, and dxy + dx²−y² − (dxz + dyz)/2 − dz² is +0.01, with z along the axis of Vzz; Au2's d orbitals hold 9.70 electrons, and dxy + dx²−y² − (dxz + dyz)/2 − dz² is +0.01, with z along the axis of Vzz; Au3's d orbitals hold 9.72 electrons, and dxy + dx²−y² − (dxz + dyz)/2 − dz² is 0.00, with z along the axis of Vzz. These counts move charge from anions to cations, so they compare only between sites with like neighbours, and to about 0.03 electron. A positive imbalance makes Vzz more positive, but uneven p orbitals, which aren't counted, often outweigh it.", "The isomer shift is against a source in Pt, from the density at the nucleus by a straight line that is fitted to the measured shifts of 12 sites. It misses those by nearly a fifth of their range, so the shift isn't given as a value."]}, "run_times": {"this_property": ["r²SCAN single point with electric field gradients (20 atoms, 216 k-points): 1.7 min on 16 vCPUs (Intel Xeon).", "r²SCAN single point with electric field gradients on a coarser k-mesh as a check (20 atoms, 100 k-points): 2.6 min on 4 vCPUs (Intel Xeon).", "r²SCAN single point (20 atoms, 100 k-points): 58 s on 16 vCPUs (Intel Xeon).", "Together these used 53 vCPU-minutes."]}}